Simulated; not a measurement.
{"formula": "Na2CuFeO4", "space_group": "P2/m", "property": "magnetic ground state among collinear orders", "method": {"name": "r²SCAN+U (U = 3 eV on Cu and 2.5 eV on Fe)", "program": "dft", "known_error": "On oxides and halides with a U in our tests, it told rightly whether a magnet has a net moment or is an antiferromagnet in 158 of 184, missed measured ordered moments by 0.3 μB on average, and gave an order to 10 of 11 that really have none. Its competing phases and elements may have used any of our builds. Put on one zero, their energies agreed within 0.13 meV per atom in nine of ten, but about one magnetic run in fifty ended in another state."}, "notes": ["The moments are spins alone, and a site's is that within a sphere whose radius is about 0.4 of its atom's shortest bond.", "A label such as O1 counts that element's sites, in the structure's order.", "In our tests on ten oxides and oxychlorides of divalent Cu, the gap in r²SCAN with a U missed measured ones by 0.4 eV on average, and was from 1.0 too narrow to 0.4 too wide.", "Where Cu is beyond divalent, the gap and the moments can be false: r²SCAN with a U gave both to LaCuO₃, whose films are paramagnetic metals (Wang et al., arXiv:2504.07369, 2025)."], "caution": "Some of these results are doubtful; see the notes after them.", "structure": {"cell": {"a": 5.186, "b": 3.004, "c": 5.589, "beta": 108.19}, "sites": [["Na", "1a", 0, 0, 0], ["Na", "1e", 0.5, 0.5, 0], ["Cu", "1f", 0, 0.5, 0.5], ["Fe", "1g", 0.5, 0, 0.5], ["O", "2m", 0.2319, 0, 0.7016], ["O", "2n", 0.2646, 0.5, 0.2952]], "relaxed_in": "r²SCAN+U (U = 3 eV on Cu and 2.5 eV on Fe)", "starting_structure": "a calculated one, made by putting other elements into a structure from the Materials Project or the Crystallography Open Database and relaxing it with the learned potential PET-OMat"}, "values": {"magnetic_order": "antiferromagnetic", "kind_of_order_is_decided_in_this_method": true, "net_moment_μB_per_formula_unit": 0.0, "site_moments_μB": {"Cu": [0.97, -0.97], "Fe": [4.01, -4.01], "O1": [0.43, -0.43], "O2": [0.38, -0.38]}, "list_of_orders": [{"order": "the ground state's order (spins opposed in none of the Cu–Fe pairs at 3.00 Å, all at 5.58 Å and all of the Cu–Cu pairs at 5.59 Å)", "energy_meV_per_magnetic_atom": -2.0}, {"order": "spins opposed in none of the Cu–Fe pairs at 3.00 Å, half at 5.58 Å and half of the Cu–Cu pairs at 5.59 Å", "energy_meV_per_magnetic_atom": -1.0}, {"order": "parallel spins", "energy_meV_per_magnetic_atom": 0}, {"order": "spins opposed in all of the Cu–Fe pairs at 3.00 Å, none at 5.58 Å and all of the Cu–Cu pairs at 5.59 Å", "energy_meV_per_magnetic_atom": 44}, {"order": "Cu opposed to Fe (spins opposed in all of the Cu–Fe pairs at 3.00 Å, all at 5.58 Å and none of the Cu–Cu pairs at 5.59 Å)", "energy_meV_per_magnetic_atom": 45}]}, "ground_state": {"method": "r²SCAN+U", "program": "dft", "energy_above_hull_meV_per_atom": 27}, "notes_on_the_results": {"notes": ["By their coarse meshes of k-points, the list's energies can be several meV off.", "Spins are parallel out to 5.20 Å, and opposed in all of the Cu–Fe pairs at 5.58 Å and in all of the Cu–Cu pairs at 5.59 Å. The spins form alternating (001) layers, 5.3 Å apart.", "This is the lowest state found from 14 collinear starts. The list's distances and energies, per Cu or Fe atom, are from rougher runs with fewer k-points, on the structure relaxed from parallel spins. With the full k-points, and relaxed only where that promised a gain, this state lies 2.0 meV per Cu or Fe atom below parallel spins. Relaxing this order promised next to no gain, so its structure is the one to which the parallel start relaxed. The list leaves out further states, from +10.8 up."]}}